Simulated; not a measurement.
{"formula": "GaAl2CrS6", "space_group": "C2/c", "property": "band gap", "method": {"name": "HSE06, without phonons or spin–orbit coupling", "program": "dft", "known_error": "In our tests on 44 magnetic insulators of 3d metals, HSE06 missed the measured gap, mostly an edge of absorption, by 0.7 eV on average, and was usually too wide."}, "notes": ["The least direct gap is taken within one spin.", "HSE06's band edges were sought on its k-mesh, at points where the ground state's bands lie at or near their edges, and where its own levels pointed to a narrower gap. So a place that symmetry doesn't fix is usually taken from those bands, and is only rough.", "HSE06 can open a false gap in a magnetic chalcogenide, pnictide or intermetallic compound of V, Cr, Fe, Co or Ni that is really a metal, or make a real gap far too wide: in one of our tests three times the measured one.", "Coordinates of k are in the reciprocal axes of the conventional cell.", "The remaining notes are on the crystal's structure and ground state.", "r²SCAN can choose the wrong magnetic order, or give one to a crystal that really has none."], "caution": "The crystal's structure or ground state is in some doubt; see the notes after the results.", "values": {"band_gap_eV": 2.17, "gap_type": "between opposite spins", "valence_top_at": "zone-boundary point k = (1, 0, 0)", "conduction_bottom_at": "near k = (0.67, 0, −0.33)", "least_direct_gap_eV": 2.28, "least_direct_gap_at": "near k = (0.78, 0, −0.31)"}, "structure": {"cell": {"a": 11.689, "b": 10.721, "c": 6.199, "beta": 100.99}, "sites": [["Ga", "4e", 0, 0.2355, 0.25], ["Al", "8f", 0.1871, 0.0927, 0.7997], ["Cr", "4e", 0, 0.5885, 0.25], ["S", "8f", 0.1106, 0.4149, 0.1216], ["S", "8f", 0.1201, 0.2632, 0.6064], ["S", "8f", 0.1309, 0.0853, 0.124]], "relaxed_in": "r²SCAN", "starting_structure": "a calculated one from the Alexandria database"}, "ground_state": {"method": "r²SCAN", "program": "dft", "energy_above_hull_meV_per_atom": 82, "band_gap_eV": 1.45, "magnetic_order": "ferromagnetic", "kind_of_order_is_decided_in_this_method": false}, "notes_on_the_results": {"notes": ["The valence top is in the majority spin, and the conduction bottom in the other.", "The remaining notes are on the crystal's structure and ground state.", "The magnetic order is undecided, since the lowest states are too close to rank with confidence."]}, "run_times": {"this_property": ["HSE06 single point with band energies (20 atoms, 24 k-points, bands at 8 k-points, spin-polarised): 56 s on 16 vCPUs (AMD EPYC)."]}}